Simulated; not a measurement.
{"formula": "C32H16GeI2N8", "space_group": "P-1", "property": "spin–orbit splittings at the band edges", "method": {"name": "r²SCAN with spin–orbit coupling", "program": "dft", "known_error": "In our tests on 11 semiconductors with no atom heavier than tellurium, r²SCAN's split-off energies were typically 5% under the measured ones (in Carrier and Wei, arXiv:cond-mat/0403409), while its gaps are usually too narrow, and its spin splittings have had only one test against measurement (Sakano et al., arXiv:1205.3005)."}, "notes": ["The bands, and so the gap, were made self-consistent with spin–orbit coupling, with no atom moved.", "The crystal has an inversion, which with time reversal keeps every level twofold, so no band's spins are split."], "caution": "The crystal's structure or ground state is in some doubt; see the notes after the results.", "structure": {"cell": {"a": 7.377, "b": 8.567, "c": 11.4, "alpha": 72.72, "beta": 77.59, "gamma": 86.34}, "sites": [["Ge", "1a", 0, 0, 0], ["C", "2i", 0.0033, 0.2176, 0.1613], ["C", "2i", 0.0267, 0.67, 0.6481], ["C", "2i", 0.061, 0.7785, 0.7105], ["C", "2i", 0.1055, 0.7063, 0.5208], ["C", "2i", 0.1736, 0.9166, 0.6481], ["C", "2i", 0.1786, 0.0021, 0.7391], ["C", "2i", 0.1891, 0.3136, 0.9633], ["C", "2i", 0.2175, 0.845, 0.4583], ["C", "2i", 0.254, 0.9515, 0.5212], ["C", "2i", 0.2626, 0.2237, 0.7929], ["C", "2i", 0.3155, 0.4315, 0.8693], ["C", "2i", 0.3614, 0.3747, 0.7634], ["C", "2i", 0.3934, 0.574, 0.8711], ["C", "2i", 0.4374, 0.399, 0.3425], ["C", "2i", 0.4868, 0.4572, 0.6569], ["C", "2i", 0.4832, 0.3416, 0.2365], ["N", "2i", 0.0717, 0.9177, 0.8525], ["N", "2i", 0.1184, 0.3259, 0.0764], ["N", "2i", 0.1617, 0.19, 0.9141], ["N", "2i", 0.2698, 0.1397, 0.7122], ["H", "2i", 0.0588, 0.4375, 0.3024], ["H", "2i", 0.0814, 0.6267, 0.4673], ["H", "2i", 0.2761, 0.8683, 0.3589], ["H", "2i", 0.3417, 0.0578, 0.4738], ["H", "2i", 0.3397, 0.3312, 0.4249], ["H", "2i", 0.3594, 0.6173, 0.9533], ["H", "2i", 0.4195, 0.2303, 0.2377], ["H", "2i", 0.4746, 0.5921, 0.422], ["I", "2i", 0.2767, 0.8341, 0.1047]], "relaxed_in": "r²SCAN+rVV10", "starting_structure": "a measured one from the Crystallography Open Database"}, "values": {"r²SCAN_gap_without_the_coupling_eV": 1.17, "r²SCAN_gap_with_the_coupling_eV": 1.17, "valence_top_at": "Γ", "conduction_bottom_at": "Γ", "valence_spin_splitting_meV": 0, "valence_spin_splitting_coefficient_α_eV_Å": 0, "conduction_spin_splitting_meV": 0, "conduction_spin_splitting_coefficient_α_eV_Å": 0}, "ground_state": {"method": "r²SCAN+rVV10", "program": "dft", "energy_above_hull_meV_per_atom": 220, "magnetic_order": "none"}, "notes_on_the_results": {"notes": ["Without the coupling, neither edge is a threefold level that lies clear of the other bands, so no split-off energy is given.", "The remaining notes are on the crystal's structure and ground state.", "In our tests on crystals of molecules, so narrow a gap in r²SCAN+rVV10 was typically 25 to 40% narrower than HSE06's, which may itself be too narrow."]}, "run_times": {"this_property": ["r²SCAN single point, 2 runs (59 atoms): 17 s (18 k-points) and 22 s (72 k-points) on 16 vCPUs.", "r²SCAN single point with band energies, 2 runs (59 atoms, 18 k-points): 6 s (bands at 7 k-points) and 25 s (bands at 80 k-points) on 16 vCPUs.", "r²SCAN+SOC single point with band energies (59 atoms, 18 k-points, with a search for the band edges over many further k-points): 26 s on 16 vCPUs (AMD EPYC).", "Together these used 26 vCPU-minutes."]}}